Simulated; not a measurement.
{"formula": "Gd2Mo3O12", "space_group": "P-42_1m", "property": "phonon spectrum", "method": {"name": "harmonic phonons by finite displacements in r²SCAN", "program": "Our DFT code for the forces and phonopy 4.13 for the interpolation, with our own scripts for the force constants and sums", "known_error": "In our tests of r²SCAN, 11 of 136 crystals with a measured structure had an imaginary mode, and in 7 crystals whose lowest mode was at 20i to 73i cm⁻¹, VASP's lay within 9 cm⁻¹ of it."}, "notes": ["The force constants are from frozen waves at 8 distinct wavevectors, on a superlattice that is at least 14 Å across.", "Its magnetic state has less symmetry than its space group, as has any distortion that comes with it, which can split modes, and where it makes two kinds of one named point, the softer is listed.", "The LO–TO splitting is from Born charges and ε∞ found by perturbation theory in our DFT code with PBEsol+U, on the crystal as relaxed in PBEsol+U, with a U of 4.38 eV on Mo, so the longitudinal modes and the highest frequency are less sure than the rest.", "The optical frequencies at Γ are without the shift of the longitudinal modes.", "The zone's boundary is listed only where a wave doubles the cell.", "The dispersion's lines are in the reciprocal axes of the conventional cell, and run from Γ up to the wave that doubles the primitive cell. A point with * is interpolated, which is least sure for the lowest branches, and can make a real mode imaginary. At ζ = 0 the longitudinal modes have their shift for that direction. The moments make some equivalent directions unlike. Each line is only one of those, and its indices don't say which. Only the lowest and the highest modes are listed, and … stands for the rest.", "A negative frequency is an imaginary one.", "The remaining notes are on the crystal's structure and ground state.", "A real form can lie above another if it is made at high pressure or temperature. DFT can also misrank two forms, as r²SCAN puts rutile above anatase, and hcp Co above bcc.", "In a wide-gap oxide of Ti, V, Nb, Ta, Mo or W, the gap in r²SCAN is typically 0 to 15% below the measured edge of absorption, by our tests.", "r²SCAN can choose the wrong magnetic order, or give one to a crystal that really has none."], "caution": "Some of these results are doubtful; see the notes after them.", "values": {"has_imaginary_modes": true, "most_imaginary_frequency_cm-1": -41, "most_imaginary_at": "A", "highest_frequency_cm-1": 1000, "optical_frequencies_at_gamma_cm-1": [35, 35, 39, 52, 52, 57, 74, 85, 89, 89, 92, 94, 94, 98, 98, 113, 113, 115, 116, 132, 132, 134, 140, 140, 144, 144, 144, 157, 159, 160, 160, 160, 170, 181, 181, 184, 189, 194, 197, 198, 198, 199, 227, 227, 230, 277, 277, 279, 294, 294, 299, 300, 307, 311, 311, 314, 318, 326, 326, 327, 327, 330, 337, 349, 349, 353, 355, 355, 358, 362, 364, 372, 376, 398, 398, 746, 746, 808, 808, 816, 822, 822, 842, 842, 848, 848, 848, 854, 856, 857, 929, 929, 956, 959, 959, 961, 962, 974, 991], "highest_longitudinal_frequency_at_gamma_cm-1": 998, "frequencies_at_zone_boundary_cm-1": {"A": [-41, -41, 54, 54, 57, 57, 58, 58, 78, 78, 88, 88, 96, 96, 100, 100, 114, 114, 116, 116, 119, 119, 134, 134, 139, 139, 152, 152, 157, 157, 157, 157, 166, 166, 167, 167, 189, 189, 190, 190, 191, 191, 194, 194, 206, 206, 247, 247, 287, 287, 302, 302, 302, 302, 303, 303, 307, 307, 322, 322, 328, 328, 333, 333, 339, 339, 342, 342, 342, 342, 347, 347, 365, 365, 378, 378, 384, 384, 757, 757, 810, 810, 810, 810, 832, 832, 834, 834, 851, 851, 853, 853, 934, 934, 942, 942, 961, 961, 968, 968, 990, 990], "M": [-41, -41, 60, 60, 67, 67, 76, 76, 79, 79, 87, 87, 91, 91, 103, 103, 106, 106, 112, 112, 122, 122, 128, 128, 129, 129, 150, 150, 157, 157, 162, 162, 167, 167, 168, 168, 183, 183, 190, 190, 192, 192, 193, 193, 212, 212, 247, 247, 288, 288, 296, 296, 302, 302, 306, 306, 310, 310, 317, 317, 326, 326, 335, 335, 335, 335, 342, 342, 348, 348, 352, 352, 366, 366, 372, 372, 385, 385, 757, 757, 807, 807, 810, 810, 832, 832, 834, 834, 849, 849, 858, 858, 934, 934, 943, 943, 958, 958, 970, 970, 989, 989], "R": [23, 23, 50, 50, 57, 57, 64, 64, 72, 72, 80, 80, 89, 89, 93, 93, 108, 108, 121, 121, 125, 125, 130, 130, 137, 137, 143, 143, 154, 154, 157, 157, 167, 167, 173, 173, 182, 182, 190, 190, 193, 193, 199, 199, 202, 202, 227, 227, 289, 289, 294, 294, 302, 302, 304, 304, 313, 313, 317, 317, 324, 324, 328, 328, 335, 335, 339, 339, 348, 348, 357, 357, 364, 364, 380, 380, 392, 392, 764, 764, 803, 803, 816, 816, 837, 837, 845, 845, 851, 851, 853, 853, 916, 916, 949, 949, 963, 963, 968, 968, 990, 990], "X": [27, 27, 50, 50, 57, 57, 64, 64, 81, 81, 82, 82, 89, 89, 101, 101, 109, 109, 111, 111, 118, 118, 128, 128, 133, 133, 147, 147, 152, 152, 159, 159, 161, 161, 180, 180, 181, 181, 188, 188, 193, 193, 199, 199, 205, 205, 227, 227, 289, 289, 292, 292, 298, 298, 306, 306, 315, 315, 316, 316, 329, 329, 329, 329, 334, 334, 340, 340, 346, 346, 357, 357, 361, 361, 379, 379, 391, 391, 763, 763, 801, 801, 817, 817, 840, 840, 845, 845, 851, 851, 854, 854, 910, 910, 949, 949, 961, 961, 969, 969, 990, 990], "Z": [27, 27, 34, 34, 38, 38, 45, 55, 58, 71, 86, 86, 86, 91, 91, 91, 97, 101, 103, 116, 118, 121, 121, 133, 133, 137, 141, 141, 153, 153, 154, 158, 159, 160, 168, 175, 175, 179, 196, 196, 196, 197, 199, 207, 218, 224, 228, 228, 277, 277, 282, 293, 295, 296, 296, 309, 309, 314, 320, 320, 320, 322, 323, 329, 335, 340, 352, 352, 355, 356, 356, 356, 366, 367, 373, 377, 401, 401, 746, 746, 808, 809, 819, 822, 822, 843, 843, 845, 845, 851, 857, 859, 929, 929, 954, 960, 960, 961, 962, 971, 977, 1000]}, "dispersion_cm-1": {"(ζ, 0, 0)": {"ζ = 0": [0, 0, 0, 35, 35, 39, 52, 53, 57, 74, 85, 89, 89, 92, 94, 95, 98, 98, 113, "…", 961, 962, 974, 983, 991], "ζ = 1/24*": [-2, 7, 9, 35, 36, 39, 53, 53, 58, 74, 85, 90, 90, 92, 95, "…", 961, 962, 974, 983, 991], "ζ = 1/4*": [23, 29, 33, 42, 48, 51, 60, 63, 73, 75, 75, 88, 90, 92, 98, "…", 962, 964, 973, 986, 991], "ζ = 1/2": [27, 27, 50, 50, 57, 57, 64, 64, 81, 81, 82, 82, 89, 89, 101, 101, 109, 109, 111, 111, 118, 118, 128, 128, 133, 133, 147, 147, 152, 152, "…", 910, 910, 949, 949, 961, 961, 969, 969, 990, 990]}, "(ζ, ζ, 0)": {"ζ = 0": [0, 0, 0, 35, 35, 39, 52, 53, 57, 74, 85, 89, 89, 92, 94, 95, 98, 98, 113, "…", 961, 962, 974, 983, 991], "ζ = 1/4*": [25, 29, 38, 43, 58, 61, 67, 67, 69, 78, 86, 88, 90, 92, 94, 97, "…", 960, 966, 972, 987, 991], "ζ = 1/2": [-41, -41, 60, 60, 67, 67, 76, 76, 79, 79, 87, 87, 91, 91, 103, 103, 106, 106, 112, 112, 122, 122, 128, 128, 129, 129, 150, 150, 157, 157, "…", 934, 934, 943, 943, 958, 958, 970, 970, 989, 989]}, "(0, 0, ζ)": {"ζ = 0": [0, 0, 0, 35, 35, 39, 52, 52, 57, 74, 85, 89, 89, 92, 94, 94, 98, 98, 113, 113, 115, 116, "…", 961, 962, 973, 974, 998], "ζ = 1/4*": [19, 19, 32, 32, 36, 41, 48, 48, 59, 72, 86, 87, 87, 89, 91, 91, 97, 99, 115, "…", 961, 962, 972, 976, 999], "ζ = 1/2": [27, 27, 34, 34, 38, 38, 45, 55, 58, 71, 86, 86, 86, 91, 91, 91, 97, 101, 103, "…", 961, 962, 971, 977, 1000]}}, "density_of_states": {"bin_width_cm-1": 50, "percent_of_modes": [3, 12, 12, 15, 5, 5, 16, 8, 0, 0, 0, 0, 0, 0, 0, 2, 9, 3, 3, 7], "percent_imaginary": 0.5}, "mean_frequency_cm-1": null, "zero_point_energy_meV_per_atom": null, "vibrational_entropy_J_per_K_mol_atoms": null, "isochoric_heat_capacity_J_per_K_mol_atoms": null}, "structure": {"cell": {"a": 7.437, "c": 10.67}, "sites": [["Gd", "4e", 0.1875, 0.6875, 0.2615], ["Mo", "2a", 0, 0, 0], ["Mo", "4e", 0.2076, 0.7076, 0.6445], ["O", "4e", 0.1952, 0.6952, 0.4807], ["O", "4e", 0.3726, 0.8726, 0.6899], ["O", "8f", 0.0019, 0.2255, 0.7038], ["O", "8f", 0.0404, 0.8113, 0.0958]], "relaxed_in": "r²SCAN", "starting_structure": "a calculated one from the Materials Project"}, "ground_state": {"method": "r²SCAN", "program": "our DFT code", "energy_above_hull_meV_per_atom": 10, "magnetic_order": "antiferromagnetic", "kind_of_order_is_decided_in_this_method": false}, "notes_on_the_results": {"notes": ["There are imaginary modes at 2 of the 8 wavevectors that were calculated. The lowest calculated mode is 41i cm⁻¹ at A. It has 86% of its kinetic energy on O and 11% on Mo, and moves the atoms mostly perpendicular to c. O moves furthest. So the crystal would distort at 0 K, unless zero-point motion prevents it. Heat can make such a structure stable, which harmonic phonons can't show.", "The sums over the modes don't count as values, since they need every mode to be real. With every imaginary mode, which is 0.5% of all, taken as a real one of the same size, the sums over the zone give a mean frequency of 366 cm⁻¹, a zero-point energy of 68.1 meV per atom, and at 298 K an entropy of 23.9 and a heat capacity of 18.8 J/(K·mol of atoms). The lowest gap in the spectrum runs from 247 to 277 cm⁻¹.", "The forces are those of its calculated antiferromagnetic order at 0 K.", "The remaining notes are on the crystal's structure and ground state.", "The crystal lies 10 meV per atom above another structure of this formula, a measured one (COD 4002087) in space group C2/c.", "The magnetic order is undecided, since the lowest states are too close to rank with confidence."]}, "run_times": {"this_property": ["Our DFT code, r²SCAN single point, 235 runs (spin-polarised): from 49 s (34 atoms, 32 k-points) to 4.7 min (68 atoms, 16 k-points) on 16 vCPUs, summing to 6.8 h.", "Our DFT code, PBEsol+U single point, 2 runs (34 atoms, spin-polarised): 27 s (3×3×3 k-mesh) and 44 s (64 k-points) on 16 vCPUs (AMD EPYC).", "Our DFT code, PBEsol+U relaxation (34 atoms, 3×3×3 k-mesh, spin-polarised, 5 steps): 48 s on 16 vCPUs (AMD EPYC).", "Our DFT code, PBEsol+U single point with band energies, 2 runs (34 atoms, 64 k-points, spin-polarised): 96 s (bands at 53 k-points) and 3.2 min (bands at 40 k-points) on 16 vCPUs.", "Our DFT code, PBEsol+U DFPT permittivity and Born charges with their ground state (34 atoms, 3×3×3 k-mesh, 4×4×4 k-mesh for the field's response in a reduced basis, spin-polarised): 10 min on 16 vCPUs (AMD EPYC).", "phonopy, phonon spectrum and thermal properties from given force constants (34 atoms): 8 s on 4 vCPUs (AMD EPYC).", "phonopy, phonon density of states from given force constants (34 atoms): 3 s on 4 vCPUs (AMD EPYC).", "phonopy, phonon dispersion from given force constants (34 atoms): 3 s on 4 vCPUs (AMD EPYC).", "Together these used 113 vCPU-hours."]}}